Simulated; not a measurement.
{"formula": "LaVO4", "space_group": "I4_1/amd", "property": "point defect", "of": {"defect": "Mg on La's site"}, "method": {"name": "r²SCAN supercell at one k-point, searched from several starting structures in PBEsol, corrected for its size, and set against HSE06's band edges", "program": "VASP 6.6.1, with our DFT code for the band edges and the permittivity, and pydefect 0.10.1 for the correction", "known_error": "Twenty-four acceptors' levels were 0.26 eV from measured ones on average, and mostly too deep; formation energies were 0.5 eV off for Schottky and Frenkel pairs, nearly all in halides, and a like calculation of neutral oxygen vacancies was 0.8 eV off."}, "notes": ["Charges from +3 to −1 were calculated, in a supercell of 48 atoms whose images lie 9.9 Å apart. There, at one mean-value k-point, away from Γ, VASP relaxed 14 defect structures with PBEsol, and then, with r²SCAN, the best at each charge that the defect held. A relaxation stops, often at its first step in the second functional, once it is predicted to gain under 4 meV more in the first or 8 meV in the second, and that gain is counted. One that runs out of steps may have up to 50 meV left. The size correction (after Kumagai and Oba) uses a static permittivity of 10.5 to 14.9 by axis.", "The remaining notes are on the crystal's structure and ground state.", "In our tests on thirteen oxides of pentavalent V, the gap in r²SCAN was from 13% narrower than the measured one to 30% wider, and more often wider."], "caution": "Some of these results are doubtful; see the notes after them.", "structure": {"origin_choice": 2, "cell": {"a": 7.468, "c": 6.543}, "sites": [["La", "4a", 0, 0.75, 0.125], ["V", "4b", 0, 0.25, 0.375], ["O", "16h", 0, 0.0731, 0.2088]], "relaxed_in": "r²SCAN", "starting_structure": "a calculated one from the Materials Project"}, "values": {"stable_charges": null, "transition_levels": null, "formation_energy_with_fermi_level_at_valence_band_top_eV": null, "formation_energy_with_fermi_level_in_mid_gap_eV": null}, "ground_state": {"method": "r²SCAN", "program": "our DFT code", "energy_above_hull_meV_per_atom": 0, "magnetic_order": "none"}, "notes_on_the_results": {"notes": ["The band edges are HSE06's, by our DFT code, 4.6 eV apart. Aligned by the mean electrostatic potential, HSE06's valence-band top lies 0.67 eV below r²SCAN's, and its conduction-band bottom 0.49 eV above r²SCAN's, whose gap is 3.42 eV with the supercell's settings. Unless it is said below, a deep level stays put while those edges move, so its depth changes by that edge's shift.", "The defect's levels aren't settled, since at a charge of +3 and +2 the whole cell rearranged. Started from the same rearrangement, the perfect supercell gains nothing that matters in PBEsol, so the rearrangement is the defect's own, and reaches too far for this cell.", "The study goes on without counting those runs of the defect, so none of the numbers below is settled. That leaves no calculated state at a charge of +3 and +2, though one there may be stable. It may lie far lower, so any formation energy below may be far too high, and any charge beyond those that were calculated is a guess. As the Fermi level rises through the gap, the defect's charge goes from 0 to −1. (0/−1) lies 1.14 eV above the valence-band top and 3.44 eV below the conduction-band bottom: its hole traps itself on a single O (one with 1 La and 1 V neighbours). That comes from the closed shell's own orbital, counted from the band edge, which avoids the self-interaction that spreads such a carrier. This level moves with that edge, so HSE06's shift is no part of its depth. A missing state could only deepen the acceptor level.", "At a charge of −1, it has 4 O at 2.03 to 2.34 Å, where La had 8 O at 2.47 to 2.55 Å, and lies 0.5 Å off the site. At a charge of 0 the defect has the trapped hole. 59% of its orbital is on one O, with 28% in all on two more O nearby. The first O's bond to V, of 1.69 Å, lengthens by 0.07 Å, and its bond to La, of 2.38 Å, lengthens by 0.13 Å.", "Formation energy, not settled: 2.07 eV with the Fermi level in mid-gap (3.22 eV at the valence-band top and −0.22 eV at the conduction-band bottom), under the conditions of growth that favour the defect most, with chemical potentials, counted from the elements at 0 K, of −5.63 eV for Mg and −9.50 eV for La, in equilibrium with O₂ gas at 1000 K and 1 bar and solid Mg₂V₂O₇ from the Materials Project. Where the energy is below zero, the defect would form until it had moved the Fermi level.", "At a charge of 0 the defect can capture an electron from the conduction-band bottom, which frees 3.44 eV. Its luminescence isn't settled, since its levels aren't, so these numbers are only for information. The atoms then move, by 2.9 amu^½ Å in mass-weighted distance, and give 0.83 eV to phonons, so the emission peaks at 2.61 eV. Of that relaxation, 0.29 eV is the correction for the cell's size, mostly for the ions' polarisation beyond it. The motion and its forces are only those within the cell. By the forces that set off that motion, the phonons' mean energy is 70 meV, and so the Huang–Rhys factor is 12. That makes the band 0.57 eV wide at half its height in the cold, and 0.61 eV at 300 K. The two states' parabolas cross 2.1 eV up, which is the classical barrier to capture without light. Any error in HSE06's gap passes into these energies.", "At a charge of +3 at least one starting structure didn't settle, or rearranged the whole cell, and is left out.", "These further numbers aren't settled. States at a charge of +3 and +2 aren't counted, since the whole cell rearranged. If they are counted, then by r²SCAN's own states, at +3, +2, +1, 0 and −1, without the trapped one, (+3/+2) lies 0.73 eV above the valence-band top, and (+2/−1) lies 0.90 eV above the valence-band top.", "Places off the site weren't searched at a charge of −1, and so small an ion may lie lower at one. Only the nearest neighbours are listed, so longer bonds may be left out."]}, "run_times": {"this_property": ["Our DFT code, r²SCAN single point (12 atoms, 45 k-points): 4 s on 4 vCPUs (AMD EPYC).", "Our DFT code, HSE06 single point with band energies (12 atoms, 3×3×3 k-mesh, bands at 1 k-point): 13 s on 16 vCPUs (AMD EPYC).", "Our DFT code, r²SCAN single point with band energies (12 atoms, 5×5×5 k-mesh, bands at 4 k-points): 5 s on 4 vCPUs (AMD EPYC).", "Our DFT code, r²SCAN DFPT Γ-point phonons, permittivity and Born charges with their ground state (12 atoms, 45 k-points, 45-point k-mesh for the density and further k-points of its own for the field's response): 10 s on 16 vCPUs (AMD EPYC).", "pydefect, finite-size charge corrections, 24 runs: 2 to 3 s each on 4 vCPUs, summing to 52 s.", "Its runs, timed or not, include those on the perfect crystal, and any on an element, but not those behind its hull of competing phases."]}}